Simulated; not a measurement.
{"formula": "TiGeO3", "space_group": "I4/m", "property": "Raman spectrum", "method": {"name": "harmonic modes at Γ, from force constants by displacements in r²SCAN+U+rVV10, and Born charges by perturbation theory in r²SCAN+U, and Raman tensors by perturbation theory in r²SCAN, with Placzek's formula for a powder's areas at 532 nm and 300 K, off resonance", "program": "The DFT code, with our own scripts for the modes, their symmetries and their areas", "known_error": "In our tests on 40 insulators, half of 110 measured Raman lines were met within 1.4%, and nine in ten within 7%; none of those crystals had an imaginary mode at Γ."}, "notes": ["Strongest means of largest area. Widths aren't calculated, and a narrow line may stand taller.", "A mode whose frequency is imaginary or zero has no Raman strength.", "Only a few kinds of bond are examined in naming a mode's motion, so it may also stretch others.", "A negative frequency is an imaginary one.", "The remaining notes are on the crystal's structure and ground state.", "In our tests on oxides, the gap in r²SCAN with a U missed measured ones by 0.5 eV on average, and was about as often too wide as too narrow."], "caution": "Some of these results are doubtful; see the notes after them.", "structure": {"cell": {"a": 12.173, "c": 3.691}, "sites": [["Ti", "8h", 0.0351, 0.3535, 0], ["Ge", "8h", 0.3118, 0.3607, 0], ["O", "8h", 0.0547, 0.763, 0], ["O", "8h", 0.1048, 0.5259, 0], ["O", "8h", 0.1744, 0.2959, 0]], "relaxed_in": "r²SCAN+U+rVV10 (U = 1.4 eV on Ti)", "starting_structure": "a guess, made by putting other elements into another crystal's structure, and relaxing or resizing it with learned potentials"}, "values": {"lines_allowed_by_symmetry": 25, "strongest_line_cm-1": null, "strongest_line_percent_of_area": null, "strongest_line_efficiency_1e-9_per_cm_per_sr": null, "total_efficiency_1e-9_per_cm_per_sr": null, "lines": [{"frequency_cm-1": -143, "symmetry": "Eg", "area_percent_of_strongest": null, "kinetic_energy_and_motion": "Ge 80%, O 19%; stretches Ge–O"}, {"frequency_cm-1": 78, "symmetry": "Ag", "area_percent_of_strongest": null, "kinetic_energy_and_motion": "Ge 78%"}, {"frequency_cm-1": 92, "symmetry": "Bg", "area_percent_of_strongest": null, "kinetic_energy_and_motion": "Ge 71%, Ti 20%"}, {"frequency_cm-1": 137, "symmetry": "Ag", "area_percent_of_strongest": null, "kinetic_energy_and_motion": "O 62%, Ge 34%"}, {"frequency_cm-1": 147, "symmetry": "Bg", "area_percent_of_strongest": null, "kinetic_energy_and_motion": "Ge 70%, O 20%"}, {"frequency_cm-1": 153, "symmetry": "Eg", "area_percent_of_strongest": null, "kinetic_energy_and_motion": "O 61%, Ti 25%"}, {"frequency_cm-1": 179, "symmetry": "Bg", "area_percent_of_strongest": null, "kinetic_energy_and_motion": "Ti 55%, O 42%"}, {"frequency_cm-1": 184, "symmetry": "Ag", "area_percent_of_strongest": null, "kinetic_energy_and_motion": "Ti 45%, Ge 31%, O 24%"}, {"frequency_cm-1": 215, "symmetry": "Ag", "area_percent_of_strongest": null, "kinetic_energy_and_motion": "O 74%, Ti 17%"}, {"frequency_cm-1": 235, "symmetry": "Eg", "area_percent_of_strongest": null, "kinetic_energy_and_motion": "Ti 60%, O 38%"}, {"frequency_cm-1": 250, "symmetry": "Bg", "area_percent_of_strongest": null, "kinetic_energy_and_motion": "O 52%, Ge 28%, Ti 20%"}, {"frequency_cm-1": 268, "symmetry": "Ag", "area_percent_of_strongest": null, "kinetic_energy_and_motion": "Ti 47%, O 41%"}, {"frequency_cm-1": 291, "symmetry": "Bg", "area_percent_of_strongest": null, "kinetic_energy_and_motion": "O 78%, Ti 17%"}, {"frequency_cm-1": 306, "symmetry": "Eg", "area_percent_of_strongest": null, "kinetic_energy_and_motion": "O 91%"}, {"frequency_cm-1": 311, "symmetry": "Ag", "area_percent_of_strongest": null, "kinetic_energy_and_motion": "O 72%, Ge 17%"}, {"frequency_cm-1": 414, "symmetry": "Bg", "area_percent_of_strongest": null, "kinetic_energy_and_motion": "O 84%"}, {"frequency_cm-1": 443, "symmetry": "Ag", "area_percent_of_strongest": null, "kinetic_energy_and_motion": "O 68%, Ti 18%"}, {"frequency_cm-1": 445, "symmetry": "Bg", "area_percent_of_strongest": null, "kinetic_energy_and_motion": "O 88%"}, {"frequency_cm-1": 459, "symmetry": "Bg", "area_percent_of_strongest": null, "kinetic_energy_and_motion": "O 59%, Ti 30%"}, {"frequency_cm-1": 526, "symmetry": "Ag", "area_percent_of_strongest": null, "kinetic_energy_and_motion": "O 90%"}, {"frequency_cm-1": 611, "symmetry": "Eg", "area_percent_of_strongest": null, "kinetic_energy_and_motion": "O 91%; stretches Ti–O"}, {"frequency_cm-1": 618, "symmetry": "Ag", "area_percent_of_strongest": null, "kinetic_energy_and_motion": "O 78%, Ti 21%; stretches Ti–O"}, {"frequency_cm-1": 709, "symmetry": "Bg", "area_percent_of_strongest": null, "kinetic_energy_and_motion": "O 93%; stretches Ti–O and Ge–O"}, {"frequency_cm-1": 777, "symmetry": "Bg", "area_percent_of_strongest": null, "kinetic_energy_and_motion": "O 75%, Ti 24%; stretches Ti–O"}, {"frequency_cm-1": 837, "symmetry": "Ag", "area_percent_of_strongest": null, "kinetic_energy_and_motion": "O 82%, Ti 17%; stretches Ti–O"}], "optical_modes_by_where_symmetry_allows_them": {"Raman": "10Ag + 10Bg + 5Eg", "infrared": "4Au + 9Eu", "neither Raman nor infrared": "5Bu"}, "mean_electronic_permittivity": 5.1}, "ground_state": {"method": "r²SCAN+U+rVV10", "program": "dft", "energy_above_hull_meV_per_atom": 195, "magnetic_order": "none"}, "notes_on_the_results": {"notes": ["By the unsettled areas, the line of largest area above 50 cm⁻¹, at 837 cm⁻¹ and of symmetry Ag, has an efficiency of 676 × 10⁻⁹ per cm and steradian, and 18% of the area of all the lines above 50 cm⁻¹. Together, they have 3706 × 10⁻⁹ per cm and steradian.", "No strongest line or area counts as a value, since the structure is unstable as calculated.", "In the vibration at 837 cm⁻¹, with the largest move of an atom taken as 0.1 Å, the first-order changes of length include −0.01 to +0.12 Å for Ti–O (1.79 to 1.92 Å long, and changing most at 1.79) and −0.08 to −0.05 Å for Ge–O (1.85 to 2.19 Å long, and changing most at 1.85).", "For the three strongest lines by the unsettled areas, the sites with at least 15% of the kinetic energy are: O3 (42%), O1 (38%) and Ti (17%) in the Ag line at 837 cm⁻¹; O2 (91%) in the Eg line at 611 cm⁻¹; O1 (53%) and Ti (25%) in the Eg line at 153 cm⁻¹. An element's sites are numbered in the structure's order.", "With a least direct gap of only 1.87 eV in r²SCAN, the Raman strengths are rough, and in our test a gap of 1.2 eV gave ZnO the wrong strongest line. They grow fast as a gap narrows, so any error in the gap shows in them, and a laser of 2.33 eV that is near the real gap, or above it, gives other strengths, by resonance.", "An imaginary frequency means that in r²SCAN+U+rVV10 the crystal would distort along that vibration. Moving the atoms along the vibration at 177i cm⁻¹ would lower the space group to I4.", "An imaginary mode, Au at 177i cm⁻¹, isn't Raman-active, and so isn't among the lines.", "Its harmonic spectrum, by frozen waves, has a mode of 177i cm⁻¹ at Γ, so the crystal may distort at 0 K, and all of this is for the undistorted structure.", "The remaining notes are on the crystal's structure and ground state.", "Another structure of this formula, one from the Materials Project in space group R-3, lies 76 meV per atom below the crystal."]}, "run_times": {"this_property": ["r²SCAN+U+rVV10 finite-difference Γ-point phonons with their ground state (20 atoms, 81 k-points): 3.0 min on 16 vCPUs (Intel Xeon).", "r²SCAN+U DFPT permittivity and Born charges with their ground state (20 atoms, 81 k-points, further k-points of its own for the field's response): 38 s on 16 vCPUs (AMD EPYC).", "r²SCAN DFPT Raman tensors and χ⁽²⁾ with their ground state (20 atoms, 40 k-points, 135-point k-mesh for the density and further k-points of its own for the field's response): 3.3 min on 16 vCPUs (Intel Xeon).", "r²SCAN single point, 2 runs (20 atoms): 7 s (48 k-points) and 12 s (135 k-points) on 4 vCPUs (AMD EPYC).", "r²SCAN single point with band energies (20 atoms, 135 k-points, bands at 36 k-points): 6 s on 16 vCPUs (AMD EPYC).", "r²SCAN single point with band energies (20 atoms, 135 k-points, bands at 3 k-points): 14 s on 4 vCPUs (Intel Xeon).", "Together these used 1.9 vCPU-hours."]}}